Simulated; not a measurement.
{"formula": "Ba3ThSe5S2", "space_group": "Imm2", "property": "point defect", "of": {"defect": "P on S's site"}, "method": {"name": "r²SCAN+rVV10 supercell at one k-point, searched from several starting structures in PBEsol, corrected for its size, and set against HSE06's band edges", "program": "VASP 6.6.1, with our DFT code for the band edges and the permittivity, and pydefect 0.10.1 for the correction", "known_error": "Twenty-four acceptors' levels were 0.26 eV from measured ones on average, and mostly too deep; formation energies were 0.5 eV off for Schottky and Frenkel pairs, nearly all in halides, and a like calculation of neutral oxygen vacancies was 0.8 eV off."}, "notes": ["Charges from +3 to −1 were calculated, in a supercell of 55 atoms whose images lie 11.7 Å apart. There, at one mean-value k-point, away from Γ, VASP relaxed 20 defect structures with PBEsol, and then, with r²SCAN+rVV10, the best at each charge that the defect held. A relaxation stops, often at its first step in the second functional, once it is predicted to gain under 4 meV more in the first or 8 meV in the second, and that gain is counted. One that runs out of steps may have up to 50 meV left. The size correction (after Kumagai and Oba) uses a static permittivity of 10.3 to 13.3 by axis.", "The remaining notes are on the crystal's structure and ground state.", "The gap in r²SCAN+rVV10 is typically 20 to 30% too narrow, by our tests."], "caution": "Some of these results are doubtful; see the notes after them.", "structure": {"cell": {"a": 5.818, "b": 12.45, "c": 9.342}, "sites": [["Ba", "2a", 0, 0, 0], ["Ba", "4d", 0, 0.2625, 0.2986], ["Th", "2b", 0, 0.5, 0.92], ["Se", "2a", 0, 0, 0.3603], ["Se", "4d", 0, 0.2652, 0.9537], ["Se", "4d", 0, 0.4046, 0.6177], ["S", "4c", 0.3196, 0, 0.7088]], "relaxed_in": "r²SCAN+rVV10", "starting_structure": "a calculated one, made by putting other elements into a structure from the Materials Project or the Crystallography Open Database and relaxing it with the learned potential PET-OMat"}, "values": {"host_band_gap_eV": 2.48, "stable_charges": [3, 1, 0, -1], "transition_levels": [{"charges": "+3/+1", "above_valence_band_eV": 0.35, "below_conduction_band_eV": 2.14}, {"charges": "+1/0", "above_valence_band_eV": 0.65, "below_conduction_band_eV": 1.83}, {"charges": "0/-1", "above_valence_band_eV": 1.17, "below_conduction_band_eV": 1.32}], "formation_energy_with_fermi_level_at_valence_band_top_eV": {"+3": 0.93, "+2": 1.38, "+1": 1.62, "0": 2.27, "-1": 3.44}, "formation_energy_with_fermi_level_in_mid_gap_eV": 2.19, "growth_for_these_energies": {"favours_the_defect": "most", "chemical_potentials_from_elements_at_0_K_eV": {"P": -1.01, "S": -0.47}, "in_equilibrium_with": ["the phases into which the crystal would decompose, in its place", "solid BaSe from the Materials Project", "solid BaSe₃ from the Materials Project", "solid BaTh₂S₅ from the Materials Project", "solid Ba₃ThSe₇ from the Materials Project", "solid Ba₃P₂S₈ from the Materials Project"]}, "unpaired_electrons": {"+3": 0, "+1": 0, "0": 1, "-1": 0}, "capture_of_a_carrier": {"charge_before": 0, "captures": "electron", "zero_phonon_line_eV": 1.32, "relaxation_energy_eV": 0.47, "mean_phonon_energy_meV": 23, "huang_rhys_factor": 20.3, "classical_barrier_to_nonradiative_capture_eV": 0.38, "emission_peak_if_radiative_eV": 0.85, "emission_width_at_300_K_eV": 0.38}}, "ground_state": {"method": "r²SCAN+rVV10", "program": "our DFT code", "energy_above_hull_meV_per_atom": 33, "magnetic_order": "none"}, "notes_on_the_results": {"notes": ["Aligned by the mean electrostatic potential, HSE06's valence-band top lies 0.29 eV below r²SCAN+rVV10's, and its conduction-band bottom 0.39 eV above r²SCAN+rVV10's, whose gap is 1.80 eV with the supercell's settings. These values leave out spin–orbit coupling, which narrows the ground state's gap by 0.05 eV. Unless it is said below, a deep level stays put while those edges move, so its depth changes by that edge's shift.", "The level (+3/+1) takes more than one electron at once (negative U), and there the charge +2 lies 0.10 eV higher.", "At a charge of −1, it has 1 S at 2.17 Å, where S had 1 S at 2.10 Å. At a charge of 0, with one unpaired electron and 58% of the atoms' spin on one P, it has 1 S at 2.10 Å, where S had 1 S at 2.10 Å. At a charge of +1, it has 1 S at 2.13 Å and 1 Se at 2.39 Å, where S had 1 S at 2.10 Å, and lies 1.1 Å off the site. At a charge of +3, it has 1 S at 2.10 Å and 2 Se at 2.36 Å, where S had 1 S at 2.10 Å, and lies 2.2 Å off the site, and one S atom has moved 2.0 Å towards the defect's site.", "These energies put the crystal 33 meV per atom above its competing phases of other formulas, so it is taken as level with them, which narrows the chemical potentials' range or fixes them.", "At a charge of 0 the defect can capture an electron from the conduction-band bottom, which frees 1.32 eV. The atoms then move, by 3.6 amu^½ Å in mass-weighted distance, and give 0.47 eV to phonons, so the emission peaks at 0.85 eV. Of that relaxation, 0.16 eV is the correction for the cell's size, mostly for the ions' polarisation beyond it. The motion and its forces are only those within the cell. By the forces that set off that motion, the phonons' mean energy is 23 meV, and so the Huang–Rhys factor is 20. That makes the band 0.25 eV wide at half its height in the cold, and 0.38 eV at 300 K. The two states' parabolas cross 0.38 eV up, which is the classical barrier to capture without light. Any error in HSE06's gap passes into these energies. Stiff modes rule the phonons' mean energy, so the Huang–Rhys factor is a lower bound. The electron is taken from its band's edge, though by this method it first traps itself in this crystal, by 0.76 eV, which would lower the zero-phonon line by as much. In our tests in GaN, this method's emission peaks were 0.15 to 0.9 eV too low.", "At a charge of +3 it has moved so far that it is really an interstitial beside a vacancy. Only the nearest neighbours are listed, so longer bonds may be left out. HSE06 often makes so wide a gap too narrow, by a few tenths of an eV or, in the widest, by over 2 eV, so levels may lie further from one edge or both than is given, and one just inside the true gap may be missed. The edges' error also passes into the formation energies of charged states, and of those with a shallow or localised carrier."]}, "run_times": {"this_property": ["Our DFT code, r²SCAN single point, 2 runs (11 atoms): 14 s (32 k-points) and 29 s (135 k-points) on 4 vCPUs (Intel Xeon).", "Our DFT code, r²SCAN single point with band energies, 4 runs (11 atoms): from 14 s (32 k-points, bands at 17 k-points) to 38 s (32 k-points, bands at 57 k-points) on 4 vCPUs, summing to 93 s.", "Our DFT code, HSE06 single point with band energies (11 atoms, 32 k-points, bands at 2 k-points): 1.9 min on 16 vCPUs (Intel Xeon).", "Our DFT code, r²SCAN DFPT Γ-point phonons, permittivity and Born charges with their ground state (11 atoms, 45 k-points, further k-points of its own for the field's response): 35 s on 16 vCPUs (AMD EPYC).", "pydefect, finite-size charge corrections, 23 runs: 2 s each on 4 vCPUs, summing to 46 s.", "Its runs, timed or not, include those on the perfect crystal, and any on an element, but not those behind its hull of competing phases."]}}